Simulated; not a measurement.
{"material": "amorphous Si₉₂H₈ at 2.414 g/cm³", "nominal_atomic_percent": {"H": 8.0, "Si": 92.0}, "how_its_cells_were_made": "Learned potentials (NEPs) cooled 6 melts of about 105 atoms (starting temperature 1900 to 2100 K) at 4.1 to 17 K/ps, at the stated density. Of several coolings of each, the amorphous one of lowest energy was annealed by the learned potential PET-MAD. The amorphous ones were 3 from NEP89 and 3 from the NEP fitted to PBEsol. VASP, in r²SCAN+rVV10 without spin, then relaxed each glass's atoms at 0 K. Springs hindered gas molecules from forming while it was hot. The density is an input. So fast a quench leaves far more dangling bonds than a real film has, and the composition may really crystallise or unmix.", "cell": "Number 4 of 6. One cell's values scatter about the glass's.", "atoms_in_the_cell": {"H": 10, "Si": 100}, "structure": {"method": "A learned potential's quench, last relaxed in r²SCAN+rVV10 by our DFT code.", "cubic_cell_side_angstrom": 12.469, "positions_angstrom": {"H": [[12.07, 3.01, 6.73], [6.14, 1.72, 4.26], [0.14, 5.16, 1.7], [0.55, 12.25, 2.37], [6.91, 1.99, 1.82], [6.38, 9.71, 9.41], [4.17, 10.22, 5.43], [0.63, 0.98, 0.07], [5.54, 3.67, 11.48], [5.63, 10.11, 7.17]], "Si": [[9.28, 0.85, 8.07], [0.61, 9.67, 4.06], [1.28, 9.72, 6.28], [6.57, 6.54, 3.59], [11.82, 3.73, 8.02], [2.42, 8.76, 12.03], [5.33, 4.13, 0.42], [9.24, 9.47, 10.26], [3.63, 1.05, 0.86], [12.3, 4.1, 11.57], [6.78, 11.59, 5.73], [0.39, 5.84, 5.3], [8.91, 4.09, 0.41], [5.43, 1.95, 9.59], [10.13, 5.28, 7.64], [1.3, 10.43, 0.75], [1.25, 5.11, 8.56], [9.0, 6.53, 0.46], [2.66, 6.6, 0.36], [6.7, 4.24, 3.9], [12.24, 2.44, 9.91], [4.45, 11.45, 10.28], [7.96, 10.55, 11.86], [6.19, 9.78, 0.7], [10.76, 9.98, 4.45], [8.54, 4.1, 5.5], [11.03, 0.91, 11.32], [2.67, 7.91, 6.62], [8.55, 3.72, 10.56], [5.83, 7.49, 10.89], [3.64, 2.93, 8.56], [1.78, 0.06, 12.28], [5.23, 0.78, 11.61], [10.47, 8.95, 6.57], [2.68, 6.69, 2.65], [3.84, 1.3, 4.69], [11.85, 2.74, 2.7], [8.59, 7.06, 2.65], [6.36, 8.08, 5.25], [2.21, 12.18, 10.02], [11.5, 6.2, 10.86], [3.29, 3.33, 1.18], [5.71, 7.82, 1.86], [4.23, 4.32, 6.69], [5.72, 12.39, 8.52], [9.42, 10.61, 1.26], [9.47, 5.7, 9.81], [8.64, 9.3, 7.99], [2.31, 5.64, 6.58], [7.54, 0.4, 11.9], [11.61, 6.97, 7.06], [6.89, 3.61, 8.92], [7.8, 11.52, 7.79], [11.93, 10.49, 7.5], [10.15, 5.69, 3.62], [11.86, 6.37, 2.17], [11.51, 9.85, 0.54], [7.09, 3.48, 1.74], [2.04, 4.48, 12.07], [4.61, 9.46, 11.52], [9.06, 9.28, 3.08], [8.95, 1.17, 3.64], [7.93, 2.52, 7.08], [0.76, 7.4, 3.65], [5.67, 9.08, 8.26], [2.96, 4.45, 3.21], [8.22, 7.38, 10.89], [10.94, 2.81, 0.52], [4.04, 12.29, 2.84], [4.46, 6.37, 9.42], [1.65, 8.72, 9.88], [0.48, 10.67, 9.55], [7.23, 1.28, 5.18], [4.99, 6.39, 0.24], [11.2, 0.14, 6.89], [10.64, 12.32, 4.61], [7.13, 9.99, 4.15], [11.15, 10.88, 10.98], [0.25, 7.09, 9.12], [4.19, 8.74, 5.16], [0.03, 0.67, 3.46], [9.84, 3.33, 3.72], [0.93, 0.92, 6.89], [5.92, 5.49, 7.87], [4.59, 3.52, 4.55], [1.75, 1.67, 8.9], [9.14, 6.34, 5.77], [6.17, 11.32, 2.44], [2.43, 10.47, 2.75], [4.65, 12.34, 6.4], [3.84, 8.62, 2.92], [11.16, 7.49, 0.29], [8.16, 0.09, 1.73], [1.54, 1.77, 4.88], [2.44, 11.63, 6.64], [9.03, 1.45, 10.36], [3.01, 4.64, 9.98], [3.54, 8.35, 8.65], [7.15, 7.49, 7.31], [0.86, 3.88, 4.06]]}}, "density": {"method": "It's an input.", "g_per_cm3": 2.41}, "pressure": {"method": "The static pressure at that density, in r²SCAN+rVV10 by our DFT code.", "known_error": "It was within 1.5 GPa of VASP's in 19 films. It depends on the quench, and isn't a prediction of a deposited film's stress.", "gpa": 4.4}, "thermal_conductivity": {"method": "Calculated by the harmonic theory of Allen and Feldman, in r²SCAN+rVV10 without spin, by our plane-wave PAW DFT code. That relaxed the cell's atoms again at its volume, to 0.003 eV/Å, and found its force constants by perturbation theory, at 500 eV and the k-point (¼, ¼, ¼). They were interpolated to 4×4×4 wavevectors. The long-ranged forces of the Born charges are left out in this cell, where the filled and empty levels at that k-point, which may be a defect's, lie within 0.5 eV, and the levels there are smeared by 0.05 eV. A mode's diffusivity sums its couplings to the others by the heat flux, and we gave that sum's delta function a Gaussian's standard deviation of 1.1 meV, which is four spacings of the lower half of the modes. The modes have Bose–Einstein statistics, and the structure is frozen at every temperature. Anharmonicity, the long free paths of sound waves, any electrons' heat and a film's interfaces are left out.", "known_error": "It failed its check, and can read far too low. For 17 films of silicon nitride, silicon and carbon at room temperature, it gave a median 0.7 of the measured value, and 0.4 to 1.0 for eight in ten. It told them apart no better than one constant does. Hydrogenated silicon came out at a third of the measured value, and a bulk diamond-like carbon at under a tenth. Three carbon films read 0.8 to 1.5 at room temperature, and 0.4 to 0.9 at 100 K.", "cautions": ["Some of these results are doubtful; see the notes after them."], "at_300_k_w_per_m_k": 0.743, "along_x_y_and_z_at_300_k_w_per_m_k": [0.726, 0.77, 0.733], "by_temperature_w_per_m_k": {"100 K": 0.443, "150 K": 0.582, "200 K": 0.663, "250 K": 0.712, "300 K": 0.743, "400 K": 0.777, "500 K": 0.794, "600 K": 0.804}, "notes_on_the_results": {"cautions": ["In this cell, halving or doubling the Gaussian changes the value at 300 K by 10%.", "In this cell, halving or doubling the Gaussian changes the value at 100 K by 16%."]}}, "run_times": ["r²SCAN+rVV10 relaxation, perturbation theory and Allen–Feldman sums in our DFT code (110 atoms): 1,827 s on 16 vCPUs (AMD EPYC)."]}